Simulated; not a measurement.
{"formula": "PtAgBi6", "space_group": "R-3", "property": "electric field gradients and quadrupole couplings", "method": {"name": "r²SCAN+rVV10", "program": "dft", "known_error": "These runs use's own PAW data, which differ from the ground state's."}, "notes": ["Spin–orbit coupling is left out, which can move the gradients at and beside Pt and Bi. In our tests it moved some heavy elements' by next to nothing, and Bi's in Bi₂Se₃ by over half.", "We haven't compared a gradient at Pt with measurement, so the known error doesn't cover it."], "caution": "Some of these results are doubtful; see the notes after them.", "values": {"sites": {"Pt": {"Vzz_1e21_V_per_m2": 1.78, "asymmetry": 0.0}, "Ag": {"Vzz_1e21_V_per_m2": 5.45, "asymmetry": 0.0}, "Bi": {"Vzz_1e21_V_per_m2": -17.6, "asymmetry": 0.74, "Vzz_axis": "at 30° to its shortest bond (to Pt)", "isotope": "209Bi", "quadrupole_coupling_size_MHz": 180, "highest_NQR_line_MHz": 28.6}}}, "structure": {"cell": {"a": 6.995, "c": 16.039}, "sites": [["Pt", "3a", 0, 0, 0], ["Ag", "3b", 0, 0, 0.5], ["Bi", "18f", 0.023, 0.2981, 0.753]], "relaxed_in": "r²SCAN+rVV10", "starting_structure": "a calculated one from the Alexandria database"}, "ground_state": {"method": "r²SCAN+rVV10", "program": "dft", "energy_above_hull_meV_per_atom": 122, "magnetic_order": "none"}, "notes_on_the_results": {"notes": ["The gradients are for atoms at rest. Vzz is the tensor's principal value of largest size. A coupling is the size of eQVzz/h, for the isotope's tabulated quadrupole moment Q (Stone, IAEA, INDC(NDS)-0833, 2021, and for Bi arXiv:2503.19488).", "By Löwdin's projections in the DFT code, Bi's p orbital along the axis of Vzz holds 1.11 electrons, and the two across it 1.02 each on average. These counts move charge from anions to cations, so they compare only between sites with like neighbours, and to about 0.03 electron. In our tests an imbalance of under 0.2 electron followed the gradient poorly.", "The gradient at Pt is what is left of large parts that cancel.", "At Pt and Ag, a coarser mesh of k-points may change the gradient by up to a quarter, or by 0.04 × 10²¹ V/m² where it is small.", "The remaining notes are on the crystal's structure and ground state.", "Spin–orbit coupling takes the ground state's density of states at the Fermi level from 0.43 to 0.57 per eV per atom."]}, "run_times": {"this_property": ["r²SCAN+rVV10 single point with electric field gradients (8 atoms, 12×12×12 k-mesh): 28 s on 16 vCPUs (Intel Xeon).", "r²SCAN+rVV10 single point with electric field gradients on a coarser k-mesh as a check (8 atoms, 10×10×10 k-mesh): 1.7 min on 4 vCPUs (Intel Xeon).", "r²SCAN+rVV10 single point (8 atoms, 448 k-points): 13 s on 16 vCPUs (AMD EPYC).", "Together these used 18 vCPU-minutes."]}}